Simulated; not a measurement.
{"formula": "LaNi2Pt", "space_group": "R-3m", "property": "plasma frequency and Fermi velocity", "method": {"name": "r²SCAN", "program": "The DFT code and BoltzTraP2 26.3.1", "known_error": "In our tests on 28 metals, its plasma frequencies missed the measured ones by 13% in the median and were mostly too high, most of all in the magnets Fe and FeSn, at 1.7 and 2.6 times the measured."}, "notes": ["BoltzTraP2 interpolated the bands from 2000 irreducible k-points. The sums over the Fermi surface are at 300 K, without spin–orbit coupling. The plasma frequency is Drude's, unscreened. All electrons are taken to have one mean free path λ, which isn't calculated. Correlations that make electrons heavier are left out."], "values": {"plasma_frequency_eV": 4.51, "rms_fermi_velocity_1e5_m_per_s": 4.1, "resistivity_times_mean_free_path_1e-16_ohm_m2": 10.5, "lowest_plasma_frequency_eV": 2.71, "highest_plasma_frequency_eV": 5.18, "resistivity_times_mean_free_path_along_best_axis_1e-16_ohm_m2": 7.89, "resistivity_times_mean_free_path_along_worst_axis_1e-16_ohm_m2": 31.9}, "structure": {"cell": {"a": 4.298, "c": 13.938}, "sites": [["La", "3a", 0, 0, 0], ["Ni", "6c", 0, 0, 0.1865], ["Pt", "3b", 0, 0, 0.5]], "relaxed_in": "r²SCAN", "starting_structure": "a calculated one from the Alexandria database"}, "ground_state": {"method": "r²SCAN", "program": "dft", "energy_above_hull_meV_per_atom": 97, "magnetic_order": "none"}, "notes_on_the_results": {"notes": ["The plasma frequency is 5.18 eV in the ab plane and 2.71 along c, with a root mean square of 4.51. On their own k-mesh, these sums have 0.86 states per eV and atom at the Fermi level.", "The resistivity times λ is 7.89 × 10⁻¹⁶ Ω m² in the ab plane and 31.9 along c, with a harmonic mean of 10.5."]}, "run_times": {"this_property": ["r²SCAN single point with band energies, 5 runs (4 atoms, 675 k-points): from 13 s (bands at 146 k-points) to 27 s (bands at 320 k-points) on 4 vCPUs (Intel Xeon), summing to 1.7 min.", "r²SCAN single point with band energies, 2 runs (4 atoms, 675 k-points): 9 s (bands at 786 k-points) and 16 s (bands at 2,000 k-points) on 16 vCPUs (Intel Xeon).", "BoltzTraP2, band interpolation and Boltzmann transport, 4 runs (4 atoms, 4 bands): from 6 s (146 irreducible k-points) to 27 s (2,000 irreducible k-points) on 4 vCPUs (Intel Xeon), summing to 49 s.", "Together these used 17 vCPU-minutes."]}}